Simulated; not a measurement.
{"formula": "FeGe4P4", "space_group": "P1", "property": "Mössbauer parameters", "of": {"nucleus": "57Fe"}, "method": {"name": "r²SCAN", "program": "dft", "known_error": "In our tests its isomer shifts missed 37 measured ones by 0.07 mm/s on average, and its splittings were typically a quarter off, but far more in FeSi, FeP and FeSe and where d orbitals are nearly degenerate."}, "notes": ["The parameters are for atoms at rest. Velocities are for the γ ray of 14.41 keV. The splitting has the sign of eQVzz, for the excited level's tabulated quadrupole moment Q of +160 mb (Stone, IAEA, INDC(NDS)-0833, 2021).", "The isomer shift is against α-iron, at room temperature, from the density at the nucleus by a straight line that is fitted to the measured shifts of 37 sites.", "The remaining notes are on the crystal's structure and ground state.", "r²SCAN puts the magnetic metals Cr, Fe and Co too low in energy beside many of their compounds, so one that has been made can seem unstable, most of all where that element is among its competing phases."], "structure": {"cell": {"a": 5.015, "b": 5.696, "c": 6.232, "alpha": 85.43, "beta": 68.57, "gamma": 70.45}, "sites": [["Fe", "1a", 0, 0, 0], ["Ge", "1a", 0.2385, 0.3273, 0.4275], ["Ge", "1a", 0.3456, 0.5839, 0.8851], ["Ge", "1a", 0.6757, 0.7654, 0.2153], ["Ge", "1a", 0.8419, 0.963, 0.6921], ["P", "1a", 0.1503, 1.0018, 0.3008], ["P", "1a", 0.3185, 0.2039, 0.7722], ["P", "1a", 0.6429, 0.3807, 0.1135], ["P", "1a", 0.761, 0.6288, 0.5624]], "relaxed_in": "r²SCAN", "starting_structure": "a calculated one from the Alexandria database"}, "values": {"sites": {"Fe": {"isomer_shift_mm_per_s": 0.26, "quadrupole_splitting_mm_per_s": 0.28, "Vzz_1e21_V_per_m2": 1.67, "asymmetry": 0.24, "Vzz_axis": "at 48° to its shortest bond (to P)"}}}, "ground_state": {"method": "r²SCAN", "program": "dft", "energy_above_hull_meV_per_atom": 72, "magnetic_order": "none"}, "notes_on_the_results": {"notes": ["By Löwdin's projections, Fe's d orbitals hold 7.10 electrons, and dxy + dx²−y² − (dxz + dyz)/2 − dz² is +0.08, with z along the axis of Vzz. These counts move charge from anions to cations, so they compare only between sites with like neighbours, and to about 0.03 electron. A positive imbalance makes Vzz more positive, but uneven p orbitals, which aren't counted, often outweigh it.", "The remaining notes are on the crystal's structure and ground state.", "At its size, the gap in r²SCAN is typically 20 to 40% too narrow, by our tests, and can be under half the real one."]}, "run_times": {"this_property": ["r²SCAN single point with electric field gradients (9 atoms, 280 k-points): 12 s on 16 vCPUs (AMD EPYC).", "r²SCAN single point (9 atoms, 280 k-points): 19 s on 16 vCPUs (AMD EPYC).", "Together these used 8.3 vCPU-minutes."]}}